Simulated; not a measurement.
{"material": "AlN with Ca on 16.7% of the cation sites and Ge on 16.7% of the cation sites, stress-free", "series": ["AlN with 8 Ca on cation sites and 8 X on cation sites, in a cell of 48 formula units, stress-free: the element X changes", "AlN with 8 X on cation sites and 8 Ge on cation sites, in a cell of 48 formula units, stress-free: the element X changes", "AlN with n Ca on cation sites and n Ge on cation sites, in a cell of 48 formula units, stress-free: the number n changes"], "method": "Plane-wave PAW DFT in our DFT code, with static nuclei, in a neutral periodic cell of 48 formula units, Al32Ca8Ge8N48. Structures were searched with the learned potential PET-MAD, which also proposed the steps, and relaxed on r²SCAN+rVV10's forces at the k-point (¼, ¼, ¼). Values in r²SCAN, PBEsol and LDA are each relaxed again in that functional, on its own lattice, and HSE06's are single points on the r²SCAN+rVV10 structures. Energies, gaps and charges are taken on four k-points that include Γ, after a search for lower electronic states, which also tries spin in the main method, and in the others if the gap is narrow. A gap is between the last filled and the first empty level there, a defect's included. The smooth cutoff is centred at 570 eV, or 510 eV in HSE06. The cell's size and c/a are free, and it keeps its hexagonal or cubic shape. The cations are in one fixed quasi-random arrangement. Coordinations are Hoppe's effective ones, with their weighted bond lengths. The layered structure is the wurtzite's own cell, relaxed with each column's mean buckling held at zero, so it needn't be a minimum. Rock salt and zinc blende have a quasi-random arrangement of their own. Two cells' levels are lined up by the mean electrostatic potential at their N atoms. There is no vibrational, surface or interface energy.", "known_errors": ["The checks against measurements give mean differences, for r²SCAN+rVV10 unless another method is named. Our marks were set beforehand. A value's is in brackets, and changes between compositions or stresses have to be within 50% of their size, with 80% going the right way.", "The lattice constant a, against AlScN and GaScN films: 0.8% off on 13 values (mark 1%); the changes are 31% off; 9 of 9 go the right way. This met our marks.", "The ratio c/a, against AlScN, AlBN, GaScN and ZnMgO films: 0.9% off on 20 values (mark 1.5%); the changes are 33% off; 12 of 12 go the right way. This met our marks.", "The HSE06 gap, against AlScN, AlBN, AlYN and ZnMgO films: 12% off on 13 values (mark 10%); the changes are 39% off; 7 of 8 go the right way. This missed our marks.", "The dopant's share past which rock salt is lower than wurtzite, against where it first appears in films: 33% off on 4 values (mark 25%). This missed our marks. It's 49% against 35 to 40% in AlScN, 37% against 58% in ZnMgO, and 19% against 30% in AlCrN.", "Other dopants weren't checked, nor the effects of vacancies or strain.", "VASP's r²SCAN+rVV10 differs by 1% on 7 energies (of 339 meV per formula unit on average).", "In undoped crystals, on 33 energies (of 350 meV per formula unit on average), the differences from the RPA are 3% for r²SCAN+rVV10, 5% for r²SCAN, 9% for PBEsol, 6% for LDA and 4% for HSE06.", "A doped cell's stress-free phases are searched twice, the second time harder. So a lower form may remain.", "Another quasi-random arrangement of the dopants changed 36 energies between phases by 5% on average, and 27 meV per formula unit at most."], "energy_over_the_wurtzite_phase_meV_per_formula_unit": {"layered hexagonal (held flat)": {"r²SCAN+rVV10": 298.2, "r²SCAN": 309.5, "PBEsol": 249.2, "LDA": 245.9, "HSE06": 301.7, "methods_agree_on_the_sign": "yes"}, "rock salt": {"r²SCAN+rVV10": 427.6, "r²SCAN": 467.3, "PBEsol": 332.4, "LDA": 319.7, "HSE06": 444.3, "methods_agree_on_the_sign": "yes"}, "zinc blende": {"r²SCAN+rVV10": 53.5, "r²SCAN": 53.6, "PBEsol": 49.2, "LDA": 50.1, "HSE06": 55.7, "methods_agree_on_the_sign": "yes"}}, "lowest_of_these": {"r²SCAN+rVV10": "wurtzite", "r²SCAN": "wurtzite", "PBEsol": "wurtzite", "LDA": "wurtzite", "HSE06": "wurtzite"}, "changes": {"from": "AlN, stress-free", "the layered hexagonal (held flat) phase's energy over the wurtzite phase's, in meV per formula unit": {"r²SCAN+rVV10": 80.8, "r²SCAN": 82.1, "PBEsol": 64.5, "LDA": 64.7, "HSE06": 85.8, "methods_agree_on_the_sign": "yes"}, "the rock salt phase's energy over the wurtzite phase's, in meV per formula unit": {"r²SCAN+rVV10": 126.7, "r²SCAN": 125.1, "PBEsol": 123.7, "LDA": 125.7, "HSE06": 153.9, "methods_agree_on_the_sign": "yes"}, "the zinc blende phase's energy over the wurtzite phase's, in meV per formula unit": {"r²SCAN+rVV10": 5.6, "r²SCAN": 5.3, "PBEsol": 4.7, "LDA": 5.0, "HSE06": 3.4, "methods_agree_on_the_sign": "yes"}, "the wurtzite phase's gap, in eV": {"r²SCAN+rVV10": -2.79, "r²SCAN": -2.82, "PBEsol": -2.48, "LDA": -2.62, "HSE06": -2.7, "methods_agree_on_the_sign": "yes"}, "the wurtzite phase's last filled and first empty levels, in eV": {"HSE06": [1.31, -1.38]}}, "phases": {"wurtzite": {"search": "PET-MAD relaxed 51 starts, of which 51 kept this phase, and r²SCAN+rVV10 refined 3.", "r²SCAN+rVV10": {"a_A": 3.214, "c_A": 5.138, "c_over_a": 1.599, "mean_u": 0.3824, "least_and_most_buckling_of_a_column_A": [0.2, 0.75], "volume_per_cation_site_A3": 22.97, "by_element": {"Al": {"coordination": 3.8, "bond_A": 1.898, "bader_charge_e": 2.49}, "Ca": {"coordination": 4.0, "bond_A": 2.257, "bader_charge_e": 1.43}, "Ge": {"coordination": 3.8, "bond_A": 1.878, "bader_charge_e": 2.03}, "N": {"coordination": 3.5, "bond_A": 1.905, "bader_charge_e": -2.24}}}, "r²SCAN": {"a_A": 3.219, "c_A": 5.147}, "PBEsol": {"a_A": 3.22, "c_A": 5.142}, "LDA": {"a_A": 3.194, "c_A": 5.097}, "gap_eV": {"r²SCAN+rVV10": 2.1, "r²SCAN": 2.08, "PBEsol": 1.63, "LDA": 1.8, "HSE06": 2.93}}, "layered hexagonal (held flat)": {"r²SCAN+rVV10": {"a_A": 3.4, "c_A": 4.341, "c_over_a": 1.277, "mean_u": 0.5, "least_and_most_buckling_of_a_column_A": [0.0, 0.0], "volume_per_cation_site_A3": 21.73, "by_element": {"Al": {"coordination": 4.3, "bond_A": 1.957, "bader_charge_e": 2.5}, "Ca": {"coordination": 4.8, "bond_A": 2.241, "bader_charge_e": 1.4}, "Ge": {"coordination": 4.2, "bond_A": 1.931, "bader_charge_e": 2.05}, "N": {"coordination": 4.0, "bond_A": 1.97, "bader_charge_e": -2.25}}}, "r²SCAN": {"a_A": 3.404, "c_A": 4.352}, "PBEsol": {"a_A": 3.412, "c_A": 4.332}, "LDA": {"a_A": 3.385, "c_A": 4.288}, "gap_eV": {"r²SCAN+rVV10": 1.71, "r²SCAN": 1.71, "PBEsol": 1.18, "LDA": 1.27, "HSE06": 2.58}, "last_filled_and_first_empty_levels'_shifts_from_the_wurtzite_phase_eV": {"HSE06": [0.4, 0.04]}}, "rock salt": {"search": "PET-MAD relaxed 51 starts, of which 51 kept this phase, and r²SCAN+rVV10 refined 2.", "r²SCAN+rVV10": {"a_A": 4.241, "volume_per_cation_site_A3": 19.07, "by_element": {"Al": {"coordination": 5.3, "bond_A": 2.04, "bader_charge_e": 2.51}, "Ge": {"coordination": 4.6, "bond_A": 1.959, "bader_charge_e": 2.04}, "Ca": {"coordination": 5.8, "bond_A": 2.287, "bader_charge_e": 1.41}, "N": {"coordination": 4.9, "bond_A": 2.044, "bader_charge_e": -2.25}}}, "r²SCAN": {"a_A": 4.268}, "PBEsol": {"a_A": 4.226}, "LDA": {"a_A": 4.186}, "gap_eV": {"r²SCAN+rVV10": 2.18, "r²SCAN": 2.27, "PBEsol": 1.41, "LDA": 1.35, "HSE06": 3.12}, "last_filled_and_first_empty_levels'_shifts_from_the_wurtzite_phase_eV": {"HSE06": [0.19, 0.38]}}, "zinc blende": {"search": "PET-MAD relaxed 51 starts, of which 51 kept this phase, and r²SCAN+rVV10 refined 2.", "r²SCAN+rVV10": {"a_A": 4.514, "volume_per_cation_site_A3": 23.0, "by_element": {"Al": {"coordination": 3.9, "bond_A": 1.9, "bader_charge_e": 2.48}, "Ge": {"coordination": 3.9, "bond_A": 1.888, "bader_charge_e": 2.0}, "Ca": {"coordination": 4.0, "bond_A": 2.243, "bader_charge_e": 1.43}, "N": {"coordination": 3.5, "bond_A": 1.909, "bader_charge_e": -2.23}}}, "r²SCAN": {"a_A": 4.521}, "PBEsol": {"a_A": 4.522}, "LDA": {"a_A": 4.484}, "gap_eV": {"r²SCAN+rVV10": 2.27, "r²SCAN": 2.28, "PBEsol": 1.77, "LDA": 1.95, "HSE06": 3.1}, "last_filled_and_first_empty_levels'_shifts_from_the_wurtzite_phase_eV": {"HSE06": [-0.14, 0.03]}}}, "r²SCAN+rVV10_structure_of_the_wurtzite_phase": {"cell_A": [[9.641, 0.0, 0.0], [0.0, 11.132, 0.0], [0.0, 0.0, 10.275]], "fractional_positions": {"Al": "0.9960 0.0023 0.9979; 0.1708 0.2443 0.0022; 0.0027 0.1568 0.2478; 0.9963 0.0012 0.5006; 0.1614 0.2565 0.5025; 0.9976 0.1694 0.7475; 0.1591 0.4170 0.7425; 0.9882 0.6693 0.2565; 0.1615 0.9180 0.2507; 0.9974 0.5001 0.5098; 0.9938 0.6642 0.7449; 0.1536 0.9108 0.7492; 0.3308 0.1610 0.2542; 0.5018 0.4186 0.2515; 0.5033 0.2538 0.4934; 0.3326 0.5014 0.0157; 0.5025 0.7337 0.9994; 0.5103 0.9196 0.2603; 0.5164 0.7519 0.4991; 0.5146 0.9026 0.7469; 0.8397 0.2541 0.9924; 0.6695 0.1650 0.2565; 0.6706 0.0015 0.5019; 0.8357 0.2456 0.5006; 0.6698 0.1727 0.7388; 0.8382 0.4157 0.7438; 0.6673 0.4957 0.0039; 0.8298 0.9208 0.2630; 0.6718 0.4998 0.5015; 0.8305 0.7551 0.5099; 0.6743 0.6627 0.7450; 0.8379 0.9270 0.7439", "Ca": "0.1617 0.4062 0.2436; 0.3368 0.9875 0.9875; 0.3346 0.9965 0.4942; 0.3338 0.1592 0.7366; 0.5089 0.4180 0.7583; 0.3368 0.6916 0.7539; 0.6596 0.0143 0.9906; 0.8222 0.7608 0.9839", "Ge": "0.9996 0.4981 0.9962; 0.1625 0.7422 0.0043; 0.1483 0.7513 0.4997; 0.5013 0.2597 0.0097; 0.3362 0.6678 0.2517; 0.3266 0.4959 0.5074; 0.8329 0.4148 0.2507; 0.6724 0.6677 0.2580", "N": "0.9940 0.9937 0.1891; 0.1653 0.2167 0.1805; 0.9999 0.1660 0.4347; 0.1598 0.4246 0.4576; 0.0056 0.0079 0.6835; 0.1402 0.2621 0.6833; 0.0054 0.1703 0.9379; 0.1658 0.4162 0.9553; 0.9711 0.5146 0.1794; 0.1620 0.7446 0.1952; 0.9924 0.6608 0.4416; 0.1359 0.9003 0.4289; 0.9969 0.5019 0.6938; 0.1322 0.7567 0.6741; 0.0204 0.6505 0.9311; 0.1366 0.8922 0.9386; 0.3367 0.9906 0.2245; 0.5053 0.2506 0.1993; 0.3294 0.1978 0.4340; 0.5005 0.4275 0.4397; 0.3326 0.9554 0.7180; 0.5226 0.2429 0.6651; 0.3444 0.1904 0.9535; 0.4969 0.4218 0.9837; 0.3516 0.5126 0.1999; 0.5065 0.7463 0.1964; 0.3283 0.6705 0.4411; 0.5303 0.9032 0.4364; 0.3130 0.4993 0.6822; 0.5366 0.7503 0.6708; 0.3262 0.6631 0.9767; 0.5164 0.8761 0.9250; 0.6708 0.0038 0.2120; 0.8360 0.2546 0.1862; 0.6727 0.1701 0.4374; 0.8373 0.4144 0.4343; 0.6701 0.0050 0.6895; 0.8369 0.2521 0.6867; 0.6654 0.2102 0.9265; 0.8393 0.4197 0.9387; 0.6719 0.5009 0.1971; 0.8277 0.7546 0.2125; 0.6732 0.6607 0.4378; 0.8352 0.9176 0.4504; 0.6992 0.5093 0.6756; 0.8358 0.7539 0.6983; 0.6417 0.6391 0.9269; 0.8490 0.9435 0.9175"}}, "run_times": ["one phase's search with PET-MAD, and its r²SCAN+rVV10 relaxations in our DFT code, 6 runs (96 atoms): 110 to 301 s each on 8 vCPUs (AMD EPYC, AMD EPYC 9755, Intel Xeon).", "one route's r²SCAN+rVV10 relaxations and elastic bands in our DFT code, with starts and steps from PET-MAD (96 atoms): 604 s on 8 vCPUs (AMD EPYC 9755).", "r²SCAN+rVV10 single points in our DFT code, with a search for lower electronic states and Bader charges (96 atoms): 513 s on 8 vCPUs (AMD EPYC 9755).", "the phases, bands and saddle relaxed again in r²SCAN, in our DFT code, with steps from PET-MAD (96 atoms): 578 s on 8 vCPUs (AMD EPYC 9755).", "r²SCAN single points in our DFT code, with a search for lower electronic states (96 atoms): 138 s on 8 vCPUs (AMD EPYC 9755).", "the phases, bands and saddle relaxed again in PBEsol, in our DFT code, with steps from PET-MAD (96 atoms): 388 s on 8 vCPUs (AMD EPYC 9755).", "PBEsol single points in our DFT code, with a search for lower electronic states (96 atoms): 68 s on 8 vCPUs (AMD EPYC 9755).", "the phases, bands and saddle relaxed again in LDA, in our DFT code, with steps from PET-MAD (96 atoms): 513 s on 8 vCPUs (AMD EPYC 9755).", "LDA single points in our DFT code, with a search for lower electronic states (96 atoms): 90 s on 8 vCPUs (AMD EPYC 9755).", "HSE06 single points in our DFT code, with a search for lower electronic states (96 atoms): 35 s on one H100."]}